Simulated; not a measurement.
{"property": "binding energies and charge levels of a defect pair", "host": "4H-SiC", "formula": "SiC", "space_group": "P6_3mc", "defect": "an interstitial C next to an interstitial C", "symbol": "C_i–C_i", "method": "The defects' values and the gaps are calculated by DFT, and not measured. The main ones are the hybrid HSE06's, with r²SCAN's beside them where those were obtained. The program is the DFT code, a plane-wave PAW code, at 420 eV, with one mean-value k-point in each supercell. In every functional the cell is held at r²SCAN's lattice, and the host's sites and the distances between them are r²SCAN's. At each charge r²SCAN relaxed many starts in the small cell (sites, bonds made or broken, spins and random moves), and the best of those in the main cell. HSE06 then relaxed the best few at the charges that might be stable, with further starts where a carrier might settle on one atom. In the main cell the lowest states' energies add r²SCAN's change from that k-point to a 2×2×2 mesh. Charged cells have Kumagai and Oba's correction (Phys. Rev. B 89, 195205), by our own code, with the static permittivity. Band edges are the perfect crystal's in the same functional, a hybrid's from a coarse mesh plus r²SCAN's change to a fine one, and they aren't shifted to the measured gap. As a check of the size, r²SCAN's lowest structures were relaxed again in the large cell. There is no spin–orbit coupling, dispersion term or vibrational energy. Each run's spin is collinear and fixed. Open shells with no net spin were tried only on dangling bonds in a covalent crystal, or where some moments had turned over by themselves. Holes on separate anions were mostly tried only with parallel spins, so their net spin is undecided.", "known_error": "Against 60 measured levels of pairs, most of them in Si and none a deep one in an oxide, this method's HSE06 missed by 0.09 eV on average and by at most 0.42, so close levels or spins may be in the wrong order, and 14 of the 60 came out metastable or at or beyond a band's edge. Against 18 measured binding energies HSE06 missed by 0.21 eV on average and by at most 0.74, nearly always binding too strongly. Other functionals' values weren't checked against measurements. Levels in wide-gap oxides and nitrides are probably less sure, since they move with the share of exact exchange. The large cell moved about 95% of r²SCAN's levels and bindings by 0.09 eV or less, though it tends to move a layered host's further. Searching 61 defects again, with three times the random moves, found a lower state in HSE06 for 5 of them, by 0.2 to 0.5 eV, and at 7 of 183 stable charges.", "definitions": "The two parts are nearest neighbours of their kinds of site, and an interstitial lies beside its partner or on an atom beside it. A binding energy is the separate parts' energy less the pair's, so it's positive where they attract. At a fixed charge the parts share it in the cheapest way that their counted states allow, which may leave a hole (h⁺) or an electron (e⁻) to the crystal. At a given Fermi level each has its own stable charge, and electrons come and go at that level. A neutral defect is the lowest of its neutral state and its charged ones with their carriers given to the crystal, at the band's edge or self-trapped. Each charge has the lowest sites, shape and spin that were found for it, so a level may join states on unlike sites. Levels are thermodynamic. Stable charges, structures and unlabelled values are HSE06's. A level at or just beyond an edge is of a localised state, and may lie inside the real gap, above all where HSE06's is too narrow. Another functional's values are for the same charges, from its own valence band, and may lie outside its own gap. They're left out where no such state was obtained in it, or its lowest isn't counted. A state isn't counted if a carrier has over 30% of its weight spread on the far half of the atoms, so shallow, hydrogen-like levels are missing, and such a donor or acceptor shows as charged across the gap. Nor is one in which the host breaks down at an extreme charge, by joining its anions with more holes than the parts bring or by further atoms leaving their sites, though most that have a milder charge's shape do count, as do most pairs with v_O at +2. Such states weren't searched in full. A state's energy is its cell's less the perfect cell's, with its electrons exchanged at the valence band's top and no reservoir for its atoms. Its nearest atoms are in Å from its middle. An atom's moment is the spin in its share of the cell, which can be a neighbour's dangling bond's. A small v is a vacancy.", "notes_with_values_in_HSE06_unless_they_name_another_method": ["Some of these results are doubtful; see the notes after them."], "band_gap_eV": {"HSE06": 3.14, "r2SCAN": 2.6}, "binding_energies": {"at_fixed_charge": [{"reaction": "C_i(+1) + C_i(+1) → C_i–C_i(+2)", "binding_eV": {"HSE06": 3.32, "r2SCAN": 3.2, "r2SCAN_in_the_large_cell": 3.2}}, {"reaction": "C_i(0) + C_i(+1) → C_i–C_i(+1)", "binding_eV": {"HSE06": 4.56, "r2SCAN": 4.31, "r2SCAN_in_the_large_cell": 4.27}}, {"reaction": "C_i(0) + C_i(0) → C_i–C_i(0)", "binding_eV": {"HSE06": 5.38, "r2SCAN": 4.94, "r2SCAN_in_the_large_cell": 4.88}}], "by_fermi_level_in_HSE06": [{"fermi_level": "the valence band's top", "reaction": "C_i(+2) + C_i(+2) + 2 e⁻ → C_i–C_i(+2)", "binding_eV": {"HSE06": 1.33}}, {"fermi_level": "mid-gap", "reaction": "C_i(0) + C_i(0) → C_i–C_i(0)", "binding_eV": {"HSE06": 5.38}}, {"fermi_level": "the conduction band's bottom", "reaction": "C_i(-2) + C_i(-2) → C_i–C_i(0) + 4 e⁻", "binding_eV": {"HSE06": 3.46}}], "between_neutral_defects_in_HSE06": {"binding_eV": {"HSE06": 5.38}, "with_their_carriers_in_the_crystal": []}}, "stable_charges_in_HSE06": [2, 1, 0], "charge_transition_levels": [{"transition": "(+2/+1)", "above_valence_band_eV": {"HSE06": 0.32, "r2SCAN": 0.05, "r2SCAN_in_the_large_cell": 0.04}, "below_conduction_band_in_HSE06_eV": 2.82}, {"transition": "(+1/0)", "above_valence_band_eV": {"HSE06": 0.74, "r2SCAN": 0.52, "r2SCAN_in_the_large_cell": 0.5}, "below_conduction_band_in_HSE06_eV": 2.4}], "parts_alone": {"C_i": {"stable_charges_in_HSE06": [2, 1, 0, -1, -2], "charge_transition_levels": [{"transition": "(+2/+1)", "above_valence_band_eV": {"HSE06": 0.99, "r2SCAN": 0.63, "r2SCAN_in_the_large_cell": 0.63}, "below_conduction_band_in_HSE06_eV": 2.15}, {"transition": "(+1/0)", "above_valence_band_eV": {"HSE06": 1.56, "r2SCAN": 1.15, "r2SCAN_in_the_large_cell": 1.11}, "below_conduction_band_in_HSE06_eV": 1.58}, {"transition": "(0/-1)", "above_valence_band_eV": {"HSE06": 2.54, "r2SCAN": 2.18, "r2SCAN_in_the_large_cell": 2.23}, "below_conduction_band_in_HSE06_eV": 0.6}, {"transition": "(-1/-2)", "above_valence_band_eV": {"HSE06": 2.78, "r2SCAN": 2.41, "r2SCAN_in_the_large_cell": 2.27}, "below_conduction_band_in_HSE06_eV": 0.36}]}}, "states": [{"method": "HSE06, with r²SCAN's change to the finer mesh in its energy", "charge": 2, "stable_for_fermi_levels_eV": [0.0, 0.32], "net_spin_μB": 0, "structure": "One C lies 0.91 Å from a 4-fold site of C, with 2 C at 1.28 to 1.41 Å and 2 Si at 1.91 to 1.96 Å. One C lies between the sites, with 2 C at 1.28 to 1.35 Å and 1 Si at 1.87 Å. Those two atoms are 1.28 Å apart. Of the host's other atoms, these have drawn apart: Si–C from 1.88 to 2.82 Å and C–Si from 1.89 to 3.01 Å.", "energy_eV": {"HSE06": -495.092}, "of_which_Kumagai_Oba_correction_eV": 0.874, "nearest_atoms": ["C 0.18 0.10 -0.61", "C -0.18 -0.10 0.61", "C 1.08 0.63 -1.46", "C -1.29 -0.74 1.17", "Si -1.44 -0.82 -0.70", "Si 1.08 0.63 1.85", "Si 2.48 -0.46 -0.73", "Si 0.84 2.39 -0.73"]}, {"method": "HSE06, with r²SCAN's change to the finer mesh in its energy", "charge": 1, "stable_for_fermi_levels_eV": [0.32, 0.74], "net_spin_μB": 1, "structure": "One C lies between the sites, with 2 C at 1.32 to 1.39 Å and 1 Si at 1.77 Å. One C lies 0.90 Å from a 4-fold site of C, with 2 C at 1.32 to 1.43 Å and 2 Si at 1.81 to 2.06 Å. Those two atoms are 1.32 Å apart. Of the host's other atoms, these have drawn apart: Si–C from 1.88 to 2.86 Å and C–Si from 1.89 to 2.96 Å. Its largest moments, in μB, are 0.20 on C, 0.12 on C and 0.10 on C.", "energy_eV": {"HSE06": -494.771}, "of_which_Kumagai_Oba_correction_eV": 0.27, "nearest_atoms": ["C 0.13 0.07 -0.64", "C -0.13 -0.07 0.64", "C 1.09 0.63 -1.47", "C -1.31 -0.75 1.06", "Si -1.41 -0.81 -0.79", "Si 1.08 0.63 1.80", "Si 2.47 -0.43 -0.77", "Si 0.86 2.36 -0.77"], "next_state_found": {"method": "HSE06", "higher_by_eV": {"HSE06": 0.44}, "net_spin_μB": 1, "structure": "One C lies between the sites, with 2 C at 1.37 to 1.43 Å and 2 Si at 1.78 to 2.16 Å. One C lies between the sites, with 2 C at 1.37 to 1.43 Å and 2 Si at 1.82 to 2.14 Å. Those two atoms are 1.37 Å apart. Of the host's other atoms, these have drawn apart: Si–C from 1.88 to 2.81 Å and C–Si from 1.88 to 2.74 Å. Its largest moments, in μB, are 0.21 on C, 0.17 on C and 0.14 on C."}}, {"method": "HSE06, with r²SCAN's change to the finer mesh in its energy", "charge": 0, "stable_for_fermi_levels_eV": [0.74, 3.14], "net_spin_μB": 0, "structure": "One C lies between the sites, with 2 C at 1.35 to 1.43 Å and 1 Si at 1.72 Å. One C lies 0.90 Å from a 4-fold site of C, with 2 C at 1.35 to 1.44 Å and 2 Si at 1.76 to 2.16 Å. Those two atoms are 1.35 Å apart. Of the host's other atoms, these have drawn apart: Si–C from 1.88 to 2.88 Å and C–Si from 1.89 to 2.93 Å.", "energy_eV": {"HSE06": -494.034}, "of_which_Kumagai_Oba_correction_eV": 0, "nearest_atoms": ["C 0.09 0.05 -0.67", "C -0.09 -0.05 0.67", "C 1.10 0.64 -1.48", "C -1.31 -0.75 0.98", "Si -1.39 -0.80 -0.88", "Si 1.09 0.63 1.77", "Si 2.46 -0.40 -0.80", "Si 0.87 2.34 -0.81", "C 0.87 2.36 1.09", "C 2.48 -0.42 1.09"], "next_state_found": {"method": "HSE06", "higher_by_eV": {"HSE06": 0.44}, "net_spin_μB": 0, "structure": "One C lies between the sites, with 2 C at 1.36 to 1.45 Å and 2 Si at 1.76 to 2.18 Å. One C lies between the sites, with 2 C at 1.36 to 1.44 Å and 2 Si at 1.76 to 2.20 Å. Those two atoms are 1.36 Å apart. Of the host's other atoms, these have drawn apart: C–Si from 1.89 to 2.80 Å and Si–C from 1.88 to 2.80 Å."}}], "search": {"charges_tried": [-2, -1, 0, 1, 2, 3, 4], "r2SCAN_relaxations_in_the_small_cell": 455, "r2SCAN_relaxations_in_the_main_cell": 38, "HSE06_relaxations": 10}, "host_crystal": {"lattice": "relaxed in r²SCAN", "primitive_cell_Å": ["3.0775 0.0000 0.0000", "-1.5388 2.6652 0.0000", "0.0000 0.0000 10.0765"], "atoms_Å": ["Si 0.0000 0.0000 10.0762", "Si 0.0000 0.0000 5.0380", "Si 0.0000 1.7768 2.5194", "Si 1.5388 0.8884 7.5577", "C 0.0000 0.0000 1.8885", "C 0.0000 0.0000 6.9268", "C 0.0000 1.7768 4.4143", "C 1.5388 0.8884 9.4526"], "static_permittivity_in_r2SCAN_xx_yy_zz": [9.7, 9.7, 10.4], "supercells": {"small": {"atoms": 96, "nearest_image_Å": 10.7}, "main": {"atoms": 160, "nearest_image_Å": 12.3, "matrix": [[0, 4, 0], [2, -1, -1], [-5, -2, 0]], "k_point": [0.188, 0.145, 0.25]}, "large": {"atoms": 320, "nearest_image_Å": 15.9}}}, "notes_on_the_results": {"notes_with_values_in_HSE06_unless_they_name_another_method": ["C_i(0) has another spin within 0.1 eV, so its spin is undecided."]}, "run_times": ["search of many r²SCAN relaxations, four at a time, in the small cell, 10 runs (97 to 98 atoms): 592 to 1,683 s each on 16 vCPUs (AMD EPYC).", "r²SCAN relaxation, in the main cell, 39 runs: 28 to 153 s each on 8 vCPUs (AMD EPYC, Intel Xeon).", "HSE06 band edges, in the primitive cell (8 atoms): 8 s on 32 vCPUs (AMD EPYC).", "r²SCAN band edges, in the primitive cell, 2 runs (8 atoms): 6 to 10 s each on 32 vCPUs (AMD EPYC).", "HSE06 relaxation, in the main cell, 11 runs: 5 to 12 s each on one H100.", "r²SCAN single point, in the main cell on 2×2×2 k-points, 15 runs: 35 to 82 s each on 16 vCPUs (AMD EPYC).", "r²SCAN single point, in the main cell, 3 runs: 18 to 38 s each on 8 vCPUs (AMD EPYC).", "r²SCAN relaxation, in the large cell: 31 s on 32 vCPUs (AMD EPYC).", "r²SCAN relaxation, in the large cell, 3 runs: 5 to 7 s each on one H100."]}